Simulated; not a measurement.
{"formula": "K2Ni3S4", "space_group": "Fddd", "property": "lattice thermal conductivity", "of": {"temperature_K": 300}, "method": {"name": "the phonons' Boltzmann equation with three-phonon, four-phonon and isotope scattering, and wave-like tunnelling between branches, on forces from r²SCAN", "program": "The DFT code, phono3py 4.13 and FourPhonon 1.3, with our own scripts for the force constants", "known_error": "In our test of r²SCAN near 300 K on 44 crystals that are bonded in three dimensions, it lay typically 13% above single crystals' measured values and 50% above polycrystals', and one in ten was off by a factor of 2."}, "notes": ["The conductivity is a mean over directions, for the perfect lattice as it is at 0 K, whether or not that survives to this temperature.", "The force constants were fitted to the forces in 78 randomly displaced supercells, with Born charges found by perturbation theory with r²SCAN.", "The strongest bonds set the cubic forces' share, which says little of a loosely held atom.", "The carriers' medians are weighted by the heat that each mode carries, and that of the free path needn't be the product of the other two. These medians follow whichever modes still carry the heat, so more scattering can raise them.", "The carriers' speed along a direction is only its part that way, and the figures that name no direction are of the mean.", "Branches are counted from the lowest at each wavevector.", "The phonons' mesh has 420 wavevectors, and a listed mode's share of the heat is that of all its equivalent wavevectors together. The modes nearest Γ also stand for the longer waves that the mesh misses, so their shares, and those of the lowest frequencies, depend on the mesh. The four-phonon rates are sampled at random, so the lifetime and share of a mode that is scattered mostly that way can be far off.", "Tunnelling between branches is in the conductivity, and is left out of the shares of the heat and of the medians.", "An element's sites are numbered in the order in which the structure lists them.", "Wavevectors q are in the reciprocal axes of the conventional cell."], "values": {"conductivity_W_per_m_K": 2.3, "conductivity_by_axis_W_per_m_K": {"a": 3.1, "b": 3.2, "c": 0.43}, "isotopically_pure_conductivity_W_per_m_K": 2.3, "conductivity_in_100_nm_grains_W_per_m_K": 2.0, "conductivity_by_axis_within_one_100_nm_grain_W_per_m_K": {"a": 2.7, "b": 2.9, "c": 0.34}, "frequency_below_which_heat_is_carried_in_100_nm_grains_cm-1": {"50%": 71, "90%": 186}, "percent_of_heat_by_the_lowest_three_branches_in_100_nm_grains": 27, "lattice_thermal_diffusivity_mm2_per_s": 1.3, "isochoric_heat_capacity_MJ_per_m3_K": 1.8, "heat_carriers": {"median_free_path_nm": 7.9, "median_speed_km_per_s": 2.0, "median_lifetime_ps": 4.0, "percent_of_heat_capacity_that_carries_half_the_heat": 3.9}, "heat_carriers_along_the_best_direction": {"median_speed_km_per_s": 1.8, "median_lifetime_ps": 4.0, "percent_of_heat_capacity_that_carries_half_the_heat": 2.6}, "heat_carriers_along_the_worst_direction": {"median_speed_km_per_s": 1.4, "median_lifetime_ps": 11, "percent_of_heat_capacity_that_carries_half_the_heat": 0.17}, "frequency_below_which_heat_is_carried_cm-1": {"50%": 62, "90%": 169}, "percent_of_heat_by_frequency_cm-1": {"0 to 50": 32, "50 to 100": 31, "100 to 150": 19, "150 to 200": 11, "200 to 250": 2, "250 to 300": 2, "over 300": 4}, "percent_of_heat_by_branch": {"1": 9, "2": 11, "3": 8, "4": 13, "5": 13, "6": 8, "7 to 54": 39}, "modes_that_carry_the_most_heat": [{"branch": 5, "at": "q = (1/7, 1/5, 1/3)", "equivalent_wavevectors": 8, "frequency_cm-1": 50, "speed_km_per_s": 4.3, "lifetime_ps": 9.5, "percent_of_heat": 2.8}, {"branch": 4, "at": "q = (1/7, 0, 1/3)", "equivalent_wavevectors": 4, "frequency_cm-1": 40, "speed_km_per_s": 4.3, "lifetime_ps": 10, "percent_of_heat": 1.9}, {"branch": 4, "at": "q = (0, 1/5, 1/3)", "equivalent_wavevectors": 4, "frequency_cm-1": 33, "speed_km_per_s": 4.2, "lifetime_ps": 12, "percent_of_heat": 1.6}, {"branch": 5, "at": "q = (1/7, 1/5, 2/3)", "equivalent_wavevectors": 8, "frequency_cm-1": 51, "speed_km_per_s": 4.0, "lifetime_ps": 7.3, "percent_of_heat": 1.5}, {"branch": 4, "at": "q = (0, 1/5, 0)", "equivalent_wavevectors": 2, "frequency_cm-1": 31, "speed_km_per_s": 4.6, "lifetime_ps": 14, "percent_of_heat": 1.4}, {"branch": 4, "at": "q = (1/7, 0, 0)", "equivalent_wavevectors": 2, "frequency_cm-1": 39, "speed_km_per_s": 4.5, "lifetime_ps": 10, "percent_of_heat": 1.3}, {"branch": 5, "at": "q = (1/7, 1/5, 0)", "equivalent_wavevectors": 4, "frequency_cm-1": 50, "speed_km_per_s": 3.9, "lifetime_ps": 8.1, "percent_of_heat": 1.1}, {"branch": 3, "at": "q = (0, 0, 1/3)", "equivalent_wavevectors": 2, "frequency_cm-1": 13, "speed_km_per_s": 3.0, "lifetime_ps": 48, "percent_of_heat": 1.0}], "heat_capacity_weighted_anharmonic_linewidth_percent_of_frequency": 1.7, "cubic_forces_at_classical_thermal_displacements_percent_of_harmonic": 21, "four_phonon_percent_of_heat_carrying_phonons_scattering": 18, "tunnelling_percent_of_conductivity": 7}, "structure": {"origin_choice": 2, "cell": {"a": 5.717, "b": 10.016, "c": 26.219}, "sites": [["K", "16g", 0.125, 0.125, 0.5458], ["Ni", "8a", 0.125, 0.125, 0.125], ["Ni", "16g", 0.125, 0.125, 0.3744], ["S", "32h", 0.121, 0.2912, 0.0699]], "relaxed_in": "r²SCAN", "starting_structure": "a measured one from the Crystallography Open Database"}, "ground_state": {"method": "r²SCAN", "program": "dft", "energy_above_hull_meV_per_atom": 0, "magnetic_order": "none"}, "notes_on_the_results": {"notes": ["The conductivity would be 27% higher without four-phonon scattering, and unchanged in the relaxation-time approximation.", "Our own correction for the longest sound waves, which phono3py's mesh samples poorly, gives 7% of the conductivity.", "The grains' walls are taken to scatter every phonon. The conductivity in grains includes 0.16 W/(m K) of tunnelling, which was calculated again with the walls' scattering added to the modes' widths. The values by axis within one grain include tunnelling.", "Tunnelling isn't calculated again for the mean values without four-phonon scattering and with one isotope of each element, but is held at 0.16 W/(m K).", "By the fitted force constants, the lowest optical mode at Γ is 26 cm⁻¹, moving the atoms mostly along a, with 47% of its kinetic energy on Ni (31% on Ni2 and 16% on Ni1), 33% on S and 21% on K; and the lowest mode of the waves that double the cell, at the zone-boundary point q = (0, 0, 1), is 16 cm⁻¹, with 46% of its kinetic energy on Ni (31% on Ni2 and 15% on Ni1), 33% on S and 21% on K. Under 40 cm⁻¹ the fit can be off by tens of cm⁻¹, and can hide a weak instability. A mode can be low because its atoms are heavy, so these shares needn't show which atom is held most loosely.", "A separate calculation of its harmonic spectrum, by frozen waves, found no imaginary mode at its own wavevectors.", "The remaining notes are on the crystal's structure and ground state.", "At its size, the gap in r²SCAN is typically 20 to 40% too narrow, by our tests, and can be under half the real one."]}, "run_times": {"this_property": ["Drawing of randomly displaced supercells: 2 s on 4 vCPUs (AMD EPYC).", "r²SCAN single point, 82 runs: from 12 s (54 atoms, 2×2×2 k-mesh) to 45 s (90 atoms, 2×2×2 k-mesh) on 16 vCPUs (AMD EPYC), summing to 31 min.", "r²SCAN DFPT permittivity and Born charges with their ground state (18 atoms, 72 k-points, further k-points of its own for the field's response): 27 s on 16 vCPUs (AMD EPYC).", "phono3py and FourPhonon, phonon Boltzmann transport with three-phonon scattering and randomly sampled four-phonon processes, after a fit of force constants to given forces (18 atoms, 420 three-phonon q-points): 4.0 min on 16 vCPUs (AMD EPYC).", "Together these used 9.3 vCPU-hours."]}}